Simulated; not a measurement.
{"formula": "Mg3Sb2", "space_group": "P-3m1", "property": "point defect", "of": {"defect": "interstitial Mg"}, "method": {"name": "HSE06 supercell at one k-point, with the atoms held where r²SCAN+rVV10 left them after a search in PBEsol, and corrected for its size", "program": "VASP 6.6.1, with our DFT code for the band gap and the permittivities, and pydefect 0.10.1 for the correction", "known_error": "This sort of defect wasn't checked systematically, but donors' levels deeper than 0.1 eV were 0.3 eV from measured ones on average, and anion vacancies' 0.5 eV."}, "notes": ["Charges from +2 to 0 were calculated, in a supercell of 50 atoms whose images lie 10.7 Å apart. There, at one mean-value k-point, away from Γ, VASP relaxed eight defect structures with PBEsol, and then, with r²SCAN+rVV10, the best at each charge that the defect held. A relaxation stops, often at its first step in the second functional, once it is predicted to gain under 4 meV more in the first or 8 meV in the second, and that gain is counted. One that runs out of steps may have up to 50 meV left. The size correction (after Kumagai and Oba) uses a static permittivity of 25 to 27 by axis.", "Only its likeliest places were calculated, so a lower one may have been missed. Only the nearest neighbours are listed, so longer bonds may be left out.", "The remaining notes are on the crystal's structure and ground state.", "A real form can lie above another if it is made at high pressure or temperature. DFT can also misrank two forms, as r²SCAN puts rutile above anatase, and hcp Co above bcc.", "Without spin–orbit coupling, a narrow gap in r²SCAN+rVV10 of a compound of Sb, Te, Hg or Tl can be too wide as well as too narrow.", "With spin–orbit coupling a gap in r²SCAN+rVV10 is usually too narrow, so it needn't be nearer the real one than the gap without."], "caution": "Some of these results are doubtful; see the notes after them.", "structure": {"cell": {"a": 4.554, "c": 7.216}, "sites": [["Mg", "1a", 0, 0, 0], ["Mg", "2d", "1/3", "2/3", 0.3666], ["Sb", "2d", "1/3", "2/3", 0.7721]], "relaxed_in": "r²SCAN+rVV10", "starting_structure": "a measured one from the Crystallography Open Database"}, "values": {"host_band_gap_eV": 0.62, "stable_charges": [2, 1, 0], "further_charges_may_be_stable": true, "transition_levels": [{"charges": "+2/+1", "above_valence_band_eV": null, "below_conduction_band_eV": null}, {"charges": "+1/0", "above_valence_band_eV": null, "below_conduction_band_eV": null}]}, "ground_state": {"method": "r²SCAN+rVV10", "program": "our DFT code", "energy_above_hull_meV_per_atom": 7, "magnetic_order": "none"}, "notes_on_the_results": {"notes": ["VASP then ran HSE06 on two of the defect's structures and on the perfect cell, with the atoms held. Those are the states that were stable in r²SCAN or might become so, and the hybrid hasn't tested any other charge. The valence-band top is the perfect cell's highest level, moved by r²SCAN's step from its k-point to the true top, and the gap of 0.6 eV is HSE06's by our DFT code. These values leave out spin–orbit coupling, which narrows the ground state's gap by 0.12 eV.", "A carrier is widely spread in the hybrid. In so small a cell its exchange with itself and the size correction then make its level too deep, so that isn't settled.", "As the Fermi level rises through the gap, the defect's charge goes from +2 to +1, then 0. (+2/+1) isn't settled, and came out 0.46 eV above the valence-band top and 0.17 eV below the conduction-band bottom. (+1/0) isn't settled: at a charge of 0, a further electron may well be held like the one before it, but this method can't show by how much. It isn't known whether the defect can turn negative.", "Counting from the valence-band top, the study from r²SCAN+rVV10's energies, in the same gap, has (+2/+1) shallow, about 0.019 eV from the conduction-band bottom by a hydrogen-like model; (+1/0) shallow, under 0.01 eV from the conduction-band bottom by a hydrogen-like model.", "At a charge of +2, it has 6 Mg at 3.00 to 3.03 Å and 6 Sb at 3.13 to 3.25 Å. At a charge of +1, with one unpaired electron and 38% of the atoms' spin on four Mg, it has 6 Mg at 3.01 Å and 6 Sb at 3.12 to 3.27 Å.", "At a charge of +1 a carrier has a wide orbital, which in so small a cell gains up to 0.10 eV too much by exchange with itself, so it may be bound that much less.", "The remaining notes are on the crystal's structure and ground state.", "The crystal lies 7 meV per atom above another structure of this formula, one from the Materials Project in space group Ia-3."]}, "run_times": {"this_property": ["Our DFT code, r²SCAN single point, 2 runs (5 atoms): 3 s (100 k-points) and 4 s (320 k-points) on 4 vCPUs (AMD EPYC).", "Our DFT code, r²SCAN single point with band energies, 4 runs (5 atoms): from 4 s (240 k-points, bands at 12 k-points) to 7 s (240 k-points, bands at 118 k-points) on 4 vCPUs (AMD EPYC), summing to 23 s.", "Our DFT code, HSE06 single point with band energies (5 atoms, 144 k-points, bands at 2 k-points): 33 s on 16 vCPUs (AMD EPYC).", "Our DFT code, r²SCAN DFPT Γ-point phonons, permittivity and Born charges with their ground state (5 atoms, 144 k-points, 1,152-point k-mesh for the density and further k-points of its own for the field's response): 46 s on 16 vCPUs (AMD EPYC).", "pydefect, finite-size charge corrections, 8 runs: 2 to 3 s each on 4 vCPUs (AMD EPYC), summing to 21 s.", "Its runs, timed or not, include those on the perfect crystal, and the semilocal search for the defect's structures."]}}